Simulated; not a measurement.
{"property": "binding energies and charge levels of a defect pair", "host": "α-quartz SiO₂", "formula": "SiO2", "space_group": "P3_221", "defect": "Al on a site of Si next to Al on a site of Si", "symbol": "Al_Si–Al_Si", "method": "The defects' values and the gaps are calculated by DFT, and not measured. The main ones are the hybrid HSE06's, with PBE0's and r²SCAN's beside them where those were obtained. The program is the DFT code, a plane-wave PAW code, at 420 eV, with one mean-value k-point in each supercell. In every functional the cell is held at r²SCAN's lattice, and the host's sites and the distances between them are r²SCAN's. At each charge r²SCAN relaxed many starts in the small cell (sites, bonds made or broken, spins and random moves), and the best of those in the main cell. HSE06 then relaxed the best few at the charges that might be stable, with further starts where a carrier might settle on one atom. PBE0, whose gap is wider, relaxed HSE06's lowest states again. Charged cells have Kumagai and Oba's correction (Phys. Rev. B 89, 195205), by our own code, with the static permittivity. Band edges are the perfect crystal's in the same functional, a hybrid's from a coarse mesh plus r²SCAN's change to a fine one, and they aren't shifted to the measured gap. HSE06 also relaxed the pair's best r²SCAN state with more holes in bonds between anions. That wasn't done for its separate parts, so its bindings at positive charges and with the lowest Fermi level are null. r²SCAN's values, in either cell, are of its own lowest states, which may lack those bonds. Some of the pair's states weren't run in PBE0 or the large cell. A hybrid's band edges have the atoms where its own relaxed perfect supercell has them. As a check of the size, r²SCAN's lowest structures were relaxed again in the large cell. There is no spin–orbit coupling, dispersion term or vibrational energy. Each run's spin is collinear and fixed. Open shells with no net spin were tried only on dangling bonds in a covalent crystal, or where some moments had turned over by themselves. Holes on separate anions were mostly tried only with parallel spins, so their net spin is undecided.", "known_error": "Against 60 measured levels of pairs, most of them in Si and none a deep one in an oxide, this method's HSE06 missed by 0.09 eV on average and by at most 0.42, so close levels or spins may be in the wrong order, and 14 of the 60 came out metastable or at or beyond a band's edge. Against 18 measured binding energies HSE06 missed by 0.21 eV on average and by at most 0.74, nearly always binding too strongly. Other functionals' values weren't checked against measurements. Levels in wide-gap oxides and nitrides are probably less sure, since they move with the share of exact exchange. The large cell moved about 95% of r²SCAN's levels and bindings by 0.09 eV or less, though it tends to move a layered host's further. Searching 61 defects again, with three times the random moves, found a lower state in HSE06 for 5 of them, by 0.2 to 0.5 eV, and at 7 of 183 stable charges.", "definitions": "The two parts are nearest neighbours of their kinds of site, and an interstitial lies beside its partner or on an atom beside it. A binding energy is the separate parts' energy less the pair's, so it's positive where they attract. At a fixed charge the parts share it in the cheapest way that their counted states allow, which may leave a hole (h⁺) or an electron (e⁻) to the crystal. At a given Fermi level each has its own stable charge, and electrons come and go at that level. A neutral defect is the lowest of its neutral state and its charged ones with their carriers given to the crystal, at the band's edge or self-trapped. Each charge has the lowest sites, shape and spin that were found for it, so a level may join states on unlike sites. Levels are thermodynamic. Stable charges, structures and unlabelled values are HSE06's. A level at or just beyond an edge is of a localised state, and may lie inside the real gap, above all where HSE06's is too narrow. Another functional's values are for the same charges, from its own valence band, and may lie outside its own gap. They're left out where no such state was obtained in it, or its lowest isn't counted. A state isn't counted if a carrier has over 30% of its weight spread on the far half of the atoms, so shallow, hydrogen-like levels are missing, and such a donor or acceptor shows as charged across the gap. Nor is one in which the host breaks down at an extreme charge, by joining its anions with more holes than the parts bring or by further atoms leaving their sites, though most that have a milder charge's shape do count, as do most pairs with v_O at +2. Such states weren't searched in full. A state's energy is its cell's less the perfect cell's, with its electrons exchanged at the valence band's top and no reservoir for its atoms. Its nearest atoms are in Å from its middle. An atom's moment is the spin in its share of the cell, which can be a neighbour's dangling bond's. A small v is a vacancy.", "notes_with_values_in_HSE06_unless_they_name_another_method": ["Some of these results are doubtful; see the notes after them."], "band_gap_eV": {"HSE06": 7.81, "PBE0": 8.57, "r2SCAN": 6.6}, "binding_energies": {"at_fixed_charge": [{"reaction": "Al_Si(0) + Al_Si(+1) → Al_Si–Al_Si(+1)", "binding_eV": null}, {"reaction": "Al_Si(0) + Al_Si(0) → Al_Si–Al_Si(0)", "binding_eV": {"HSE06": 0.5, "r2SCAN": 0.1, "r2SCAN_in_the_large_cell": 0.09}}, {"reaction": "Al_Si(-1) + Al_Si(0) → Al_Si–Al_Si(-1)", "binding_eV": {"HSE06": 0.7, "PBE0": 0.71, "r2SCAN": 0.36, "r2SCAN_in_the_large_cell": 0.36}}, {"reaction": "Al_Si(-1) + Al_Si(-1) → Al_Si–Al_Si(-2)", "binding_eV": {"HSE06": -1.37, "PBE0": -1.37, "r2SCAN": -1.34, "r2SCAN_in_the_large_cell": -1.33}}], "by_fermi_level_in_HSE06": [{"fermi_level": "the valence band's top", "reaction": "Al_Si(+1) + Al_Si(+1) + e⁻ → Al_Si–Al_Si(+1)", "binding_eV": null}, {"fermi_level": "mid-gap", "reaction": "Al_Si(-1) + Al_Si(-1) → Al_Si–Al_Si(-2)", "binding_eV": {"HSE06": -1.37}}, {"fermi_level": "the conduction band's bottom", "reaction": "Al_Si(-1) + Al_Si(-1) → Al_Si–Al_Si(-2)", "binding_eV": {"HSE06": -1.37}}], "between_neutral_defects_in_HSE06": {"binding_eV": {"HSE06": 0.5}, "with_their_carriers_in_the_crystal": []}}, "stable_charges_in_HSE06": [1, 0, -1, -2], "charge_transition_levels": [{"transition": "(+1/0)", "above_valence_band_eV": {"HSE06": 0.23, "r2SCAN": -0.17, "r2SCAN_in_the_large_cell": -0.15}, "below_conduction_band_in_HSE06_eV": 7.58}, {"transition": "(0/-1)", "above_valence_band_eV": {"HSE06": 1.13, "r2SCAN": 0.59, "r2SCAN_in_the_large_cell": 0.58}, "below_conduction_band_in_HSE06_eV": 6.68}, {"transition": "(-1/-2)", "above_valence_band_eV": {"HSE06": 3.4, "PBE0": 3.79, "r2SCAN": 2.56, "r2SCAN_in_the_large_cell": 2.55}, "below_conduction_band_in_HSE06_eV": 4.41}], "parts_alone": {"Al_Si": {"stable_charges_in_HSE06": [1, 0, -1], "charge_transition_levels": [{"transition": "(+1/0)", "above_valence_band_eV": {"HSE06": 0.19, "PBE0": 0.57, "r2SCAN": -0.19, "r2SCAN_in_the_large_cell": -0.17}, "below_conduction_band_in_HSE06_eV": 7.62}, {"transition": "(0/-1)", "above_valence_band_eV": {"HSE06": 1.33, "PBE0": 1.71, "r2SCAN": 0.85, "r2SCAN_in_the_large_cell": 0.85}, "below_conduction_band_in_HSE06_eV": 6.48}]}}, "states": [{"method": "HSE06", "charge": 2, "stable_for_fermi_levels_eV": null, "net_spin_μB": 2, "structure": "One Al lies 0.32 Å from a 4-fold site of Si, with 4 O at 1.69 to 1.87 Å. One Al lies 0.48 Å from a 4-fold site of Si, with 4 O at 1.65 to 1.83 Å. Those two atoms are 3.24 Å apart. Of the host's other atoms, these have drawn together: O–O from 2.65 to 1.48 Å. Its largest moments, in μB, are 0.55 on O, 0.52 on O, 0.33 on O and 0.15 on O.", "energy_eV": {"HSE06": 203.603}, "of_which_Kumagai_Oba_correction_eV": 1.249}, {"method": "HSE06", "charge": 1, "stable_for_fermi_levels_eV": [0.0, 0.23], "net_spin_μB": 1, "structure": "One Al lies 0.36 Å from a 4-fold site of Si, with 4 O at 1.65 to 1.89 Å. One Al lies 0.41 Å from a 4-fold site of Si, with 4 O at 1.64 to 1.83 Å. Those two atoms are 3.22 Å apart. Of the host's other atoms, these have drawn together: O–O from 2.65 to 1.49 Å. Its largest moments, in μB, are 0.55 on O and 0.32 on O.", "energy_eV": {"HSE06": 202.869}, "of_which_Kumagai_Oba_correction_eV": 0.333, "nearest_atoms": ["Al -0.33 1.38 0.77", "Al 0.33 -1.38 -0.77", "O -0.62 -2.33 -1.70", "O 1.14 1.51 1.52", "O 1.20 -1.72 0.60", "O -1.68 0.80 1.68", "O -1.17 2.79 0.19", "O -0.12 0.39 -0.83", "O 1.17 0.07 -1.50"], "next_state_found": {"method": "HSE06", "higher_by_eV": {"HSE06": 0.19}, "net_spin_μB": 1, "structure": "One Al lies on a 4-fold site of Si, with 4 O at 1.67 to 1.91 Å. One Al lies 0.41 Å from a 4-fold site of Si, with 4 O at 1.64 to 1.84 Å. Those two atoms are 3.34 Å apart. Of the host's other atoms, these have drawn together: O–O from 2.65 to 1.49 Å. Its largest moments, in μB, are 0.73 on O."}}, {"method": "HSE06", "charge": 0, "stable_for_fermi_levels_eV": [0.23, 1.13], "net_spin_μB": 0, "structure": "One Al lies 0.30 Å from a 4-fold site of Si, with 4 O at 1.68 to 1.99 Å. One Al lies 0.40 Å from a 4-fold site of Si, with 4 O at 1.65 to 1.83 Å. Those two atoms are 3.29 Å apart. Of the host's other atoms, these have drawn together: O–O from 2.65 to 1.50 Å.", "energy_eV": {"HSE06": 203.101}, "of_which_Kumagai_Oba_correction_eV": 0, "nearest_atoms": ["Al -0.35 1.41 0.78", "Al 0.35 -1.41 -0.78", "O -0.52 -2.41 -1.75", "O 1.30 -1.83 0.52", "O 1.21 1.46 1.41", "O -0.99 2.82 0.10", "O -1.48 0.55 1.75", "O -0.08 0.33 -0.87", "O 1.22 0.00 -1.55"], "next_state_found": {"method": "HSE06", "higher_by_eV": {"HSE06": 0.16}, "net_spin_μB": 2, "structure": "One Al lies on a 4-fold site of Si, with 4 O at 1.70 to 1.84 Å. One Al lies on a 4-fold site of Si, with 4 O at 1.68 to 1.81 Å. Those two atoms are 3.29 Å apart. Its largest moments, in μB, are 0.87 on O, 0.72 on O and 0.14 on O."}}, {"method": "HSE06", "charge": -1, "stable_for_fermi_levels_eV": [1.13, 3.4], "net_spin_μB": 1, "structure": "One Al lies on a 4-fold site of Si, with 4 O at 1.70 to 1.82 Å. One Al lies on a 4-fold site of Si, with 4 O at 1.70 to 1.81 Å. Those two atoms are 3.34 Å apart. Its largest moments, in μB, are 0.89 on O.", "energy_eV": {"HSE06": 204.231}, "of_which_Kumagai_Oba_correction_eV": 0.363, "nearest_atoms": ["Al 1.35 0.24 -0.95", "Al -1.35 -0.24 0.95", "O 0.63 1.68 -1.51", "O 2.86 0.47 -0.21", "O -1.90 -1.73 1.56", "O -1.11 0.93 2.18", "O -2.27 0.33 -0.37", "O 1.24 -1.03 -2.10", "O 0.34 -0.51 0.37"]}, {"method": "HSE06", "charge": -2, "stable_for_fermi_levels_eV": [3.4, 7.81], "net_spin_μB": 0, "structure": "One Al lies on a 4-fold site of Si, with 4 O at 1.69 to 1.75 Å. One Al lies on a 4-fold site of Si, with 4 O at 1.69 to 1.75 Å. Those two atoms are 3.07 Å apart.", "energy_eV": {"HSE06": 207.627}, "of_which_Kumagai_Oba_correction_eV": 1.474, "nearest_atoms": ["Al 0.44 -1.16 -0.90", "Al -0.44 1.16 0.90", "O -0.56 0.11 -0.41", "O -0.49 -2.51 -1.48", "O 1.17 1.39 1.54", "O -1.05 2.72 0.39", "O -1.40 0.62 2.26", "O 1.48 -1.79 0.37", "O 1.51 -0.66 -2.19"]}], "search": {"charges_tried": [-4, -3, -2, -1, 0, 1, 2], "r2SCAN_relaxations_in_the_small_cell": 358, "r2SCAN_relaxations_in_the_main_cell": 47, "HSE06_relaxations": 35}, "host_crystal": {"lattice": "relaxed in r²SCAN", "primitive_cell_Å": ["4.9208 0.0000 0.0000", "-2.4604 4.2615 0.0000", "0.0000 0.0000 5.4165"], "atoms_Å": ["Si 2.3079 0.0000 3.6110", "Si -1.1539 1.9987 1.8055", "Si 1.3064 2.2628 0.0000", "O -1.0889 3.1153 2.9720", "O 0.3069 1.7608 1.1665", "O 0.7820 3.6469 4.7775", "O 3.2424 0.6146 2.4444", "O 1.3715 1.1462 4.2499", "O 2.7673 2.5007 0.6389"], "static_permittivity_in_r2SCAN_xx_yy_zz": [4.4, 4.4, 4.6], "supercells": {"small": {"atoms": 72, "nearest_image_Å": 10.1}, "main": {"atoms": 144, "nearest_image_Å": 13, "matrix": [[-2, 1, 0], [-2, -3, 0], [2, 1, 2]], "k_point": [0.23, -0.23, -0.25]}, "large": {"atoms": 288, "nearest_image_Å": 16.9}}}, "notes_on_the_results": {"notes_with_values_in_HSE06_unless_they_name_another_method": ["Al_Si–Al_Si(+1) has more bonds between the host's anions than at -2, so its further holes may be held by the rearranged host as much as by the defect."]}, "run_times": ["search of many r²SCAN relaxations, four at a time, in the small cell, 8 runs (72 atoms): 613 to 1,165 s each on 16 vCPUs (AMD EPYC, Intel Xeon).", "r²SCAN relaxation, in the main cell, 48 runs: 29 to 405 s each on 8 vCPUs (AMD EPYC, Intel Xeon).", "HSE06 band edges, in the primitive cell (9 atoms): 14 s on 32 vCPUs (AMD EPYC).", "r²SCAN band edges, in the primitive cell, 2 runs (9 atoms): 5 to 16 s each on 32 vCPUs (AMD EPYC).", "HSE06 relaxation, in the main cell, 25 runs: 5 to 20 s each on one H100.", "r²SCAN relaxation, in the large cell: 27 s on 32 vCPUs (AMD EPYC).", "r²SCAN relaxation, in the large cell, 4 runs: 5 to 9 s each on one H100.", "PBE0 relaxation, in the main cell, 5 runs: 5 to 14 s each on one H100.", "PBE0 band edges, in the primitive cell (9 atoms): 12 s on 32 vCPUs (AMD EPYC).", "HSE06 relaxation, in the main cell, 11 runs: 163 to 1,084 s each on 16 vCPUs (Intel Xeon).", "HSE06 band edges, in the primitive cell (9 atoms): 25 s on 16 vCPUs (Intel Xeon).", "PBE0 band edges, in the primitive cell (9 atoms): 24 s on 16 vCPUs (Intel Xeon)."]}